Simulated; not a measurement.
{"material": "amorphous SiO₂/largely crystalline HfO₂ with an oxide layer of 75% La and 25% Rb", "family": "dipole layers between amorphous silica and largely crystalline hafnia", "design": {"dopant": "Rb", "codopant": "La", "share": 75}, "added_cations_1e14_per_cm2": {"La": 5.44, "Rb": 1.81}, "method": "Learned potentials made this structure. NEP89 quenched the two films, and PET-MAD relaxed them, and then, with every mass set to 25 u, melted the middle of the stack at 5000 K, held it at 3200 K for 4.5 ps, cooled it to 1400 K in 9 ps and then to 100 K, and relaxed it. r²SCAN at 500 eV (PAW, Γ point, dipole correction) then relaxed it for up to 12 steps, towards 0.12 eV/Å. Atoms tagged 0 stayed where the potentials put them, and those tagged 2 moved as one body. The undoped stacks' and crystalline oxides' values were calculated beforehand in the DFT code, with the same PAW files. A threshold shift is the vacuum step of a blank, which is the same stack with a layer of HfO₂, less this stack's.", "check_against_measurements": "This method missed its check: for six elements, differences between mean shifts were 0.32 V off, where 0.25 was allowed and predicting no change gives 0.44. That supports a large change's direction, and not its size. The other quantities are unchecked. No measured shift was compared for Rb.", "limits": "There is no silicon channel, gate metal or fixed charge, and the layer was put at the interface by hand. The potentials have no explicit long-range electrostatics. PET-MAD's energies favour large dipoles more than r²SCAN's do, so it probably exaggerates differences between layers. The slab's free faces can set its gap. The melt's height is fixed by an assumed volume for each oxide, which the added thickness mostly repeats.", "note": "This is one small glass. Its step scatters from glass to glass by 0.6 to 1.2 V, depending on the layer, so only the mean of many is a prediction. A state's shares are as the DFT code divides it among the atoms, and another division would give other shares.", "zero_of_the_shifts": "The blank only adds HfO₂ to HfO₂, which should shift nothing, yet its vacuum step lies 0.26 ± 0.05 V from that of the stack with no layer, for an unknown cause. So the zero of these shifts is unsure by about that much, and those from the blank were mostly more negative than the measured ones.", "threshold_shift_of_all_cells_V": {"mean": -1.153, "standard_error": 0.085, "cells": 126, "mean_from_the_stack_with_no_layer": -0.885}, "r2SCAN": {"vacuum_step_hafnia_less_silica_eV": -2.233, "slab_gap_eV": 2.489, "highest_filled_state_shares": {"Si": 0.04, "O": 0.93, "Hf": 0.0, "La": 0.0, "Rb": 0.03}, "lowest_empty_state_shares": {"Si": 0.0, "O": 0.45, "Hf": 0.55, "La": 0.0, "Rb": 0.0}, "threshold_shift_V": 0.367, "largest_force_left_eV_per_angstrom": 0.096, "dopants": {"La": {"effective_coordination_number": 5.57, "oxygen_bond_angstrom": 2.43, "share_of_its_oxygens_on_Si": 0.55, "share_of_its_oxygens_on_Hf": 0.66}, "Rb": {"effective_coordination_number": 5.04, "oxygen_bond_angstrom": 2.889, "share_of_its_oxygens_on_Si": 1.0, "share_of_its_oxygens_on_Hf": 0.1}}, "Si_O_Si_bridges": 39, "oxygens_on_one_Si": 18, "O_O_bonds": 0}, "structure_from_the_learned_potentials": {"cell_angstrom": [10.5, 10.5, 30.0], "elements": "Si O O O O Si O Si O O O O O O O O Si O O O O Si Si O Si Si Si Si O O O O O O O O O Si O O O Si Si O O O Si O Si Si Si Si O O Si O O O O O O O Si Si O O Si Si O Si O O O O O O O Hf O O O O O O Hf Hf Hf Hf Hf Hf Hf O O Hf Hf Hf Hf Hf Hf Hf Hf Hf Hf O O O O O Hf O O O Hf O O Hf O O O O O O O O O O O O O Hf O O Hf O O O O O Hf O O O O O La O O O Rb O La O La La La O O O O O La Rb", "tags": "000001100110010111111111100010001000000110111110011101001001010011111110221112121112121112222121111112212212211121221112221222122211222211122112111111111111111111", "positions_angstrom": [[9.438, 1.567, 7.541], [3.667, 6.087, 7.7], [10.252, 8.343, 5.92], [7.912, 2.169, 7.694], [0.241, 3.894, 8.822], [10.161, 6.429, 14.3], [5.225, 10.466, 14.177], [0.986, 3.529, 7.449], [6.335, 0.138, 7.455], [6.894, 5.078, 10.792], [5.364, 0.433, 11.626], [3.45, 8.221, 9.224], [4.907, 9.695, 5.564], [1.791, 2.107, 10.686], [9.073, 8.654, 8.42], [2.285, 3.502, 12.902], [2.04, 4.736, 13.935], [7.049, 2.501, 11.355], [0.97, 5.673, 10.756], [3.686, 8.961, 12.721], [0.405, 5.022, 13.924], [6.449, 6.632, 10.856], [7.648, 4.708, 14.454], [2.36, 4.247, 15.468], [10.293, 5.016, 9.9], [6.342, 1.71, 7.81], [2.511, 9.424, 8.634], [1.383, 8.343, 6.124], [0.016, 6.877, 15.82], [2.467, 2.821, 7.571], [5.47, 8.047, 7.504], [5.261, 2.635, 6.994], [7.073, 2.566, 18.329], [9.355, 0.16, 6.76], [1.267, 4.969, 6.774], [10.402, 2.577, 6.685], [9.43, 6.233, 9.16], [3.481, 10.419, 5.975], [10.253, 1.352, 8.935], [1.75, 10.191, 9.818], [5.266, 6.587, 9.756], [2.72, 5.62, 6.454], [5.546, 0.469, 15.698], [9.283, 4.052, 10.811], [5.76, 1.751, 9.313], [6.03, 7.058, 12.334], [2.85, 2.391, 11.867], [7.583, 8.795, 6.175], [6.082, 9.27, 6.64], [5.617, 1.884, 10.892], [4.301, 10.433, 12.801], [9.099, 7.704, 9.695], [2.229, 6.995, 5.69], [10.335, 0.573, 11.537], [9.071, 9.065, 6.831], [2.196, 9.582, 5.405], [3.129, 1.078, 12.831], [1.453, 8.596, 7.73], [3.56, 4.339, 5.787], [7.592, 7.668, 10.348], [3.37, 10.364, 7.616], [10.139, 8.288, 10.72], [4.518, 7.212, 8.513], [3.714, 2.834, 6.474], [7.979, 4.141, 13.002], [8.521, 6.116, 14.507], [8.74, 5.227, 18.464], [7.808, 3.944, 11.422], [2.786, 6.094, 13.51], [0.666, 0.931, 10.265], [4.32, 2.8, 11.275], [3.457, 1.497, 5.544], [0.288, 9.886, 22.568], [3.793, 2.112, 22.777], [9.046, 9.712, 17.598], [7.931, 4.987, 19.867], [5.74, 0.813, 20.315], [7.291, 0.64, 24.157], [2.364, 3.042, 20.856], [7.287, 9.886, 22.57], [2.09, 3.858, 18.377], [8.234, 0.67, 20.189], [9.239, 2.889, 20.942], [5.539, 7.046, 24.588], [10.008, 0.821, 20.949], [3.791, 0.638, 24.156], [5.214, 6.721, 17.715], [7.137, 6.736, 20.617], [3.9, 7.469, 20.453], [2.039, 8.477, 23.053], [9.04, 3.23, 23.073], [9.038, 4.604, 24.542], [2.041, 1.79, 24.592], [0.235, 7.524, 20.074], [5.54, 8.476, 23.053], [0.279, 10.26, 18.199], [0.61, 3.686, 19.798], [3.044, 9.23, 17.596], [6.511, 3.6, 16.691], [7.209, 2.486, 20.259], [3.842, 1.243, 20.452], [7.289, 5.896, 24.167], [3.789, 5.897, 24.167], [2.937, 10.403, 19.364], [9.039, 7.045, 24.588], [5.538, 9.851, 24.52], [8.924, 7.705, 20.963], [2.038, 4.604, 24.542], [5.541, 3.228, 23.074], [5.391, 3.26, 20.903], [6.062, 7.501, 16.149], [4.916, 4.643, 17.679], [0.289, 5.896, 24.166], [3.224, 6.162, 19.046], [3.788, 4.636, 22.588], [0.29, 0.64, 24.156], [0.79, 5.615, 20.068], [5.343, 2.11, 15.842], [9.867, 4.1, 18.221], [0.289, 4.638, 22.586], [5.539, 4.605, 24.541], [7.29, 4.638, 22.587], [3.454, 7.415, 16.63], [0.29, 2.115, 22.777], [9.042, 9.849, 24.521], [2.038, 7.046, 24.586], [7.588, 5.358, 17.317], [3.79, 7.36, 22.771], [0.289, 7.359, 22.769], [9.04, 8.475, 23.053], [9.558, 6.67, 18.44], [1.222, 8.354, 18.234], [2.042, 3.229, 23.073], [9.041, 1.788, 24.595], [7.289, 7.359, 22.77], [7.292, 2.114, 22.778], [4.539, 8.429, 18.758], [4.082, 2.346, 18.811], [3.961, 4.252, 19.587], [5.543, 1.789, 24.595], [2.041, 9.851, 24.521], [2.049, 8.051, 20.97], [10.465, 9.613, 20.069], [3.785, 9.885, 22.568], [8.354, 7.746, 16.555], [5.26, 5.855, 20.241], [4.326, 10.466, 16.675], [1.688, 0.204, 16.842], [10.112, 2.277, 13.582], [10.427, 7.631, 13.321], [4.752, 7.184, 14.146], [8.11, 3.51, 15.461], [6.757, 9.994, 18.689], [1.553, 7.696, 11.655], [2.979, 2.284, 16.766], [0.393, 1.54, 19.315], [6.889, 10.381, 16.294], [5.688, 8.258, 21.026], [6.118, 4.955, 14.922], [6.954, 7.538, 18.75], [1.549, 5.921, 17.266], [8.273, 9.58, 12.365]]}, "structure_after_r2SCAN": {"cell_angstrom": [10.5, 10.5, 30.0], "elements": "Si O O O O Si O Si O O O O O O O O Si O O O O Si Si O Si Si Si Si O O O O O O O O O Si O O O Si Si O O O Si O Si Si Si Si O O Si O O O O O O O Si Si O O Si Si O Si O O O O O O O Hf O O O O O O Hf Hf Hf Hf Hf Hf Hf O O Hf Hf Hf Hf Hf Hf Hf Hf Hf Hf O O O O O Hf O O O Hf O O Hf O O O O O O O O O O O O O Hf O O Hf O O O O O Hf O O O O O La O O O Rb O La O La La La O O O O O La Rb", "tags": "000001100110010111111111100010001000000110111110011101001001010011111110221112121112121112222121111112212212211121221112221222122211222211122112111111111111111111", "positions_angstrom": [[9.438, 1.567, 7.541], [3.667, 6.087, 7.7], [10.252, 8.343, 5.92], [7.912, 2.169, 7.694], [0.241, 3.894, 8.822], [10.25, 6.534, 14.321], [5.365, 10.861, 14.201], [0.986, 3.529, 7.449], [6.335, 0.138, 7.455], [6.948, 5.072, 10.662], [5.415, 0.48, 11.625], [3.45, 8.221, 9.224], [4.907, 9.695, 5.564], [1.799, 2.134, 10.709], [9.073, 8.654, 8.42], [2.31, 3.522, 12.953], [2.097, 4.803, 13.945], [7.08, 2.541, 11.374], [1.003, 5.689, 10.731], [3.904, 9.055, 12.909], [0.468, 5.11, 13.951], [6.469, 6.608, 10.824], [7.718, 4.887, 14.44], [2.462, 4.432, 15.503], [10.31, 5.026, 9.898], [6.342, 1.71, 7.81], [2.511, 9.424, 8.634], [1.383, 8.343, 6.124], [0.072, 6.964, 15.86], [2.467, 2.821, 7.571], [5.47, 8.047, 7.504], [5.261, 2.635, 6.994], [7.255, 2.87, 18.404], [9.355, 0.16, 6.76], [1.267, 4.969, 6.774], [10.402, 2.577, 6.685], [9.43, 6.233, 9.16], [3.481, 10.419, 5.975], [10.253, 1.352, 8.935], [1.76, 10.204, 9.821], [5.251, 6.59, 9.766], [2.72, 5.62, 6.454], [5.636, 0.794, 15.742], [9.337, 4.076, 10.864], [5.783, 1.774, 9.321], [6.082, 6.963, 12.33], [2.871, 2.426, 11.88], [7.583, 8.795, 6.175], [6.082, 9.27, 6.64], [5.645, 1.933, 10.896], [4.416, 10.566, 12.876], [9.101, 7.703, 9.692], [2.229, 6.995, 5.69], [10.338, 0.602, 11.534], [9.071, 9.065, 6.831], [2.196, 9.582, 5.405], [3.152, 1.104, 12.821], [1.453, 8.596, 7.73], [3.56, 4.339, 5.787], [7.591, 7.675, 10.336], [3.37, 10.364, 7.616], [10.139, 8.268, 10.733], [4.518, 7.212, 8.513], [3.714, 2.834, 6.474], [7.922, 4.271, 12.989], [8.602, 6.283, 14.452], [8.925, 5.558, 18.529], [7.833, 3.986, 11.41], [2.858, 6.13, 13.441], [0.677, 0.954, 10.265], [4.344, 2.843, 11.29], [3.457, 1.497, 5.544], [0.47, 10.256, 22.649], [3.975, 2.482, 22.857], [9.162, 9.982, 17.654], [8.081, 5.334, 19.917], [5.927, 1.188, 20.394], [7.473, 1.01, 24.238], [2.52, 3.352, 20.961], [7.469, 10.256, 22.65], [2.278, 4.214, 18.486], [8.426, 1.028, 20.252], [9.423, 3.247, 21.027], [5.721, 7.416, 24.668], [10.192, 1.184, 21.013], [3.973, 1.008, 24.236], [5.342, 7.096, 17.744], [7.297, 7.095, 20.67], [4.077, 7.844, 20.522], [2.222, 8.847, 23.133], [9.222, 3.6, 23.153], [9.22, 4.974, 24.622], [2.223, 2.16, 24.673], [0.401, 7.874, 20.145], [5.722, 8.846, 23.133], [0.368, 10.587, 18.264], [0.796, 4.042, 19.901], [3.16, 9.557, 17.652], [6.681, 3.901, 16.772], [7.38, 2.825, 20.33], [4.025, 1.628, 20.524], [7.471, 6.266, 24.248], [3.971, 6.267, 24.247], [3.145, 10.79, 19.414], [9.221, 7.415, 24.668], [5.72, 10.221, 24.6], [9.092, 8.054, 21.039], [2.22, 4.974, 24.622], [5.723, 3.598, 23.154], [5.573, 3.62, 20.986], [6.2, 7.736, 16.138], [5.142, 5.019, 17.796], [0.471, 6.266, 24.246], [3.417, 6.528, 19.132], [3.97, 5.006, 22.668], [0.472, 1.01, 24.236], [0.987, 5.973, 20.146], [5.458, 2.428, 15.971], [10.074, 4.445, 18.319], [0.471, 5.008, 22.666], [5.721, 4.975, 24.622], [7.472, 5.008, 22.667], [3.562, 7.731, 16.702], [0.472, 2.485, 22.858], [9.224, 10.219, 24.601], [2.22, 7.416, 24.666], [7.827, 5.641, 17.338], [3.972, 7.73, 22.851], [0.471, 7.729, 22.85], [9.222, 8.845, 23.133], [9.719, 7.012, 18.524], [1.348, 8.693, 18.314], [2.224, 3.599, 23.153], [9.223, 2.158, 24.675], [7.471, 7.729, 22.85], [7.474, 2.484, 22.859], [4.689, 8.795, 18.804], [4.283, 2.722, 18.894], [4.182, 4.633, 19.646], [5.725, 2.159, 24.675], [2.223, 10.221, 24.601], [2.225, 8.42, 21.052], [10.619, 9.962, 20.157], [3.967, 10.255, 22.648], [8.483, 7.991, 16.562], [5.421, 6.22, 20.417], [4.371, 10.781, 16.65], [1.774, 0.516, 16.919], [10.082, 2.338, 13.537], [10.594, 7.748, 13.379], [4.823, 7.205, 14.147], [8.212, 3.728, 15.479], [6.929, 10.346, 18.754], [1.593, 7.7, 11.617], [3.087, 2.557, 16.891], [0.553, 1.88, 19.367], [6.963, 10.693, 16.377], [5.874, 8.632, 21.095], [6.216, 5.163, 14.986], [7.091, 7.846, 18.777], [1.682, 6.223, 17.343], [8.28, 9.622, 12.29]]}, "run_times": ["melt and quench of 2 cells with the learned potential PET-MAD, 64 runs (162 atoms): 1,971 to 5,144 s each on 4 vCPUs (AMD EPYC, Intel Xeon).", "r²SCAN relaxation, 126 runs (162 atoms): 99 to 1,410 s each on 16 vCPUs (AMD EPYC, Intel Xeon).", "HSE06 single point, 4 runs (162 atoms): 381 to 1,614 s each on 16 vCPUs (AMD EPYC, Intel Xeon)."]}